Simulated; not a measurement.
{"formula": "C13H15Cl2NO", "space_group": "P2_1", "property": "refractive index and optical absorption", "method": {"name": "r²SCAN+rVV10 by independent particles, moved to HSE06's gap, without excitons, local fields, phonons or spin–orbit coupling", "program": "dft", "known_error": "In our tests on three crystals of molecules or rare-gas atoms the refractive index was 6 to 9% too high, partly because their relaxed cells are denser than the measured ones."}, "notes": ["The onsets rest on HSE06's gap, which is too narrow in such crystals, and leave out excitons, which lower a real edge and so take back much of that error, or reverse it. In our two tests, that gap lay 0.3 and 0.4 eV above the measured edge of absorption.", "Coordinates of k are in the reciprocal axes of the conventional cell.", "The remaining notes are on the crystal's structure and ground state.", "In a crystal of molecules, the gap in r²SCAN+rVV10 was typically 35 to 45% narrower than by G₀W₀ in our tests."], "values": {"refractive_index_at_long_wavelengths": 1.71, "electronic_permittivity": 2.92, "refractive_index_at_589_nm": 1.74, "refractive_index_at_589_nm_by_polarisation": {"at 3° from a": 1.7, "along b": 1.73, "nearly perpendicular to the ab plane": 1.78}, "birefringence_at_long_wavelengths": 0.073, "birefringence_at_589_nm": 0.082, "abbe_number": 35, "onset_of_direct_absorption_at_1_per_μm_eV": 5.28, "onset_above_band_gap_eV": 0.12, "onset_of_direct_absorption_at_10_per_μm_eV": 5.57, "direct_absorption_at_589_nm_per_μm": 0, "efficiency_of_an_ideal_solar_cell_0.5_μm_thick_by_direct_absorption_percent": 0.0}, "structure": {"cell": {"a": 8.294, "b": 5.119, "c": 14.743, "beta": 100.35}, "sites": [["C", "2a", -0.0004, 0, 0.3309], ["C", "2a", 0.152, 0.7793, 0.9081], ["C", "2a", 0.1491, 0.7428, 1.0013], ["C", "2a", 0.1638, 0.0712, 0.3886], ["C", "2a", 0.182, 0.9763, 0.4869], ["C", "2a", 0.2469, 0.6171, 0.8627], ["C", "2a", 0.2542, 0.3156, 0.3674], ["C", "2a", 0.24, 0.5424, 0.0498], ["C", "2a", 0.2571, 0.6579, 0.7621], ["C", "2a", 0.3081, 0.0545, 0.3398], ["C", "2a", 0.3399, 0.4203, 0.9125], ["C", "2a", 0.336, 0.3816, 1.0053], ["C", "2a", 0.3652, 0.8901, 0.7486], ["H", "2a", 0.0581, 0.8856, 0.6912], ["H", "2a", 0.0737, 0.869, 0.0355], ["H", "2a", 0.0803, 0.9357, 0.8708], ["H", "2a", 0.0951, 0.0753, 0.5228], ["H", "2a", 0.1599, 0.7662, 0.4882], ["H", "2a", 0.1979, 0.4452, 0.3126], ["H", "2a", 0.2345, 0.5093, 0.1217], ["H", "2a", 0.3049, 0.0142, 0.5248], ["H", "2a", 0.3074, 0.4806, 0.737], ["H", "2a", 0.3055, 0.0707, 0.7635], ["H", "2a", 0.332, 0.4113, 0.4246], ["H", "2a", 0.3855, 0.8984, 0.6776], ["H", "2a", 0.4169, 0.2958, 0.8787], ["H", "2a", 0.407, 0.2244, 0.0421], ["H", "2a", 0.4834, 0.8751, 0.7945], ["O", "2a", 0.0404, 0.2678, 0.6788], ["N", "2a", 0.0959, 0.6985, 0.7046], ["Cl", "2a", 0.2737, 0.9728, 0.222], ["Cl", "2a", 0.4947, 0.9219, 0.3985]], "relaxed_in": "r²SCAN+rVV10", "starting_structure": "a measured one from the Crystallography Open Database"}, "ground_state": {"method": "r²SCAN+rVV10", "program": "dft", "energy_above_hull_meV_per_atom": 219, "magnetic_order": "none"}, "notes_on_the_results": {"notes": ["Every transition is moved up by 0.89 eV, which makes the least direct gap 5.28 eV, as in HSE06. The band gap in HSE06 is 5.16 eV, and without phonons nothing is absorbed between the two.", "The transition across r²SCAN+rVV10's least direct gap, at a point near k = (0.33, 0, −0.5), is weak: its Kane energy 2|p|²/m is 0.20 eV, as a mean over polarisations. The first transition at that point whose mean Kane energy is 1 eV or more lies 0.70 eV higher.", "The polarisations' onsets lie close together: their spread, from where one reaches 1 per μm to where all do, is 0.06 eV.", "Up to 12 eV, the mean ε₂, smoothed by 0.1 eV, has peaks of 4.0 at 6.0 eV, 1.3 at 7.2 eV and 2.5 at 9.9 eV.", "The remaining notes are on the crystal's structure and ground state.", "Its volume ends 8% smaller than in the measured structure from which it began. The calculation leaves out thermal and zero-point expansion."]}, "run_times": {"this_property": ["HSE06 single point with band energies (64 atoms, 8 k-points, bands at 6 k-points): 40 s on 16 vCPUs (AMD EPYC).", "r²SCAN+rVV10 single point with independent-particle optics (64 atoms, 36 k-points, 18-point k-mesh for the optics, 243 bands, k·p interpolation between the k-points): 55 s on 16 vCPUs (AMD EPYC).", "r²SCAN+rVV10 single point with independent-particle optics (64 atoms, 36 k-points, 1 k-point for the optics, 96 empty bands): 45 s on 16 vCPUs (AMD EPYC).", "Together these used 37 vCPU-minutes."]}}